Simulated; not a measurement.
{"series": "A molecule breaks one of a surface atom's bonds (the proton's relay: none; the surface: Si(111), with one CH₃ on each top Si atom; the site: 1; the bond: to CH₃; the atom's end groups: (CH₃); the atom's bonds to the solid: 3)", "what_changes": "the etchant", "about": "These values are gathered from the members' own records, and the series may have further members that aren't given here. A pair of members is compared in the methods that have both. The methods disagree on it if two put it in opposite orders, each by more than any stated margin, and it's otherwise too close to tell if one is within that margin. Signs are counted likewise. A percentage is null where the mean size is within the margin. Agreement between methods doesn't show that they're right.", "quantities": [{"quantity": "the barrier from the lowest earlier minimum on the surface to the saddle, in eV", "methods_and_checks": ["Plane-wave PAW DFT on slabs in VASP 6.6.1, with no zero-point terms. A learned potential proposed the structures, r²SCAN+rVV10 converged them, and any other method is a single point on those. Where 17 saddles from the same search were set against experiments, mostly for small molecules on silicon and metals, r²SCAN+rVV10's energy from the gas was off by 0.38 eV on average (70% of their mean size), and too low in 16. Against seven measured activation energies of eliminations from silanes, halodisilanes and germanes in the gas, r²SCAN+rVV10 with zero-point terms was off by 0.18 eV on average (8%), and missed our mark on the changes between like reactions (0.28 eV off, or about 100% of their mean size). On those molecules ωB97M-V (7%) and CCSD(T) (5%) met our marks. The highest step of one atom's removal didn't predict the measured activation energies of eight whole etches of Si and SiO₂, and missed our mark. Three of those, all by halogens or their atoms, had a stage for which no path to a stable product was found, and the other five were off by 0.8 eV on average (about 80%). These checks, and any counts of repeated searches, are from calculations in our DFT code, another code. The quickest 26 of 28 steps that were searched afresh in both codes had the same sort of outcome, though in one a search found only a part of the path. Their r²SCAN+rVV10 barriers and other energies differed by a mean 0.018 eV (under 2%), and by at most 0.05 eV but for two reaction energies (0.13 and 0.28 eV), whose searches probably found different products. The other 2 weren't compared. RPBE has no dispersion term, so can put a state that dispersion binds, as it does a large adsorbed molecule, far too high. The methods' agreement is therefore also counted without it. A value “on a cluster” is a hybrid's on the slab, corrected to the named method on a cluster that is cut from it, and so isn't independent of that hybrid's."], "members": [{"member": "HCl", "note": "Its own record lists a doubt.", "r²SCAN+rVV10": 2.13, "CCSD(T) on a cluster": 2.35, "HSE06-D3(BJ)": 2.19, "rev-vdW-DF2": 2.02, "RPBE": 2.77, "ωB97M-V on a cluster": 2.17}, {"member": "HF", "r²SCAN+rVV10": 1.95, "CCSD(T) on a cluster": 2.32, "HSE06-D3(BJ)": 2.15, "rev-vdW-DF2": 1.84, "RPBE": 2.35, "ωB97M-V on a cluster": 2.12}], "agreement": {"margin": 0.03, "all methods but CCSD(T) on a cluster and RPBE and ωB97M-V on a cluster": {"on_each_member's_sign": {"agree": 2, "disagree": 0}, "on_each_pair's_order": {"agree": 1, "disagree": 0}}, "all methods": {"on_each_member's_sign": {"agree": 2, "disagree": 0}, "on_each_pair's_order": {"agree": 0, "disagree": 0, "too_close_to_tell": 1}}, "HSE06-D3(BJ) against r²SCAN+rVV10": {"on_each_member's_sign": {"agree": 2, "disagree": 0}, "on_each_pair's_order": {"agree": 1, "disagree": 0}, "mean_difference": 0.13, "mean_absolute_difference_as_percent_of_the_mean_size": 6.4, "mean_absolute_difference_in_changes_between_members_as_percent_of_their_mean_size": 77.8}, "rev-vdW-DF2 against r²SCAN+rVV10": {"on_each_member's_sign": {"agree": 2, "disagree": 0}, "on_each_pair's_order": {"agree": 1, "disagree": 0}, "mean_difference": -0.11, "mean_absolute_difference_as_percent_of_the_mean_size": 5.4, "mean_absolute_difference_in_changes_between_members_as_percent_of_their_mean_size": 0.0}, "CCSD(T) on a cluster against r²SCAN+rVV10": {"on_each_member's_sign": {"agree": 2, "disagree": 0}, "on_each_pair's_order": {"agree": 0, "disagree": 0, "too_close_to_tell": 1}, "mean_difference": 0.295, "mean_absolute_difference_as_percent_of_the_mean_size": 14.5, "mean_absolute_difference_in_changes_between_members_as_percent_of_their_mean_size": 83.3}, "RPBE against r²SCAN+rVV10": {"on_each_member's_sign": {"agree": 2, "disagree": 0}, "on_each_pair's_order": {"agree": 1, "disagree": 0}, "mean_difference": 0.52, "mean_absolute_difference_as_percent_of_the_mean_size": 25.5, "mean_absolute_difference_in_changes_between_members_as_percent_of_their_mean_size": 133.3}, "ωB97M-V on a cluster against r²SCAN+rVV10": {"on_each_member's_sign": {"agree": 2, "disagree": 0}, "on_each_pair's_order": {"agree": 1, "disagree": 0}, "mean_difference": 0.105, "mean_absolute_difference_as_percent_of_the_mean_size": 5.1, "mean_absolute_difference_in_changes_between_members_as_percent_of_their_mean_size": 72.2}}}, {"quantity": "the largest rise on the whole way from the reactants to the products, any desorption included, in eV", "methods_and_checks": ["Plane-wave PAW DFT on slabs in VASP 6.6.1, with no zero-point terms. A learned potential proposed the structures, r²SCAN+rVV10 converged them, and any other method is a single point on those. Where 17 saddles from the same search were set against experiments, mostly for small molecules on silicon and metals, r²SCAN+rVV10's energy from the gas was off by 0.38 eV on average (70% of their mean size), and too low in 16. Against seven measured activation energies of eliminations from silanes, halodisilanes and germanes in the gas, r²SCAN+rVV10 with zero-point terms was off by 0.18 eV on average (8%), and missed our mark on the changes between like reactions (0.28 eV off, or about 100% of their mean size). On those molecules ωB97M-V (7%) and CCSD(T) (5%) met our marks. The highest step of one atom's removal didn't predict the measured activation energies of eight whole etches of Si and SiO₂, and missed our mark. Three of those, all by halogens or their atoms, had a stage for which no path to a stable product was found, and the other five were off by 0.8 eV on average (about 80%). These checks, and any counts of repeated searches, are from calculations in our DFT code, another code. The quickest 26 of 28 steps that were searched afresh in both codes had the same sort of outcome, though in one a search found only a part of the path. Their r²SCAN+rVV10 barriers and other energies differed by a mean 0.018 eV (under 2%), and by at most 0.05 eV but for two reaction energies (0.13 and 0.28 eV), whose searches probably found different products. The other 2 weren't compared. RPBE has no dispersion term, so can put a state that dispersion binds, as it does a large adsorbed molecule, far too high. The methods' agreement is therefore also counted without it. A value “on a cluster” is a hybrid's on the slab, corrected to the named method on a cluster that is cut from it, and so isn't independent of that hybrid's."], "members": [{"member": "HCl", "note": "Its own record lists a doubt.", "r²SCAN+rVV10": 2.13, "CCSD(T) on a cluster": 2.35, "HSE06-D3(BJ)": 2.19, "rev-vdW-DF2": 2.02, "RPBE": 2.8, "ωB97M-V on a cluster": 2.17}, {"member": "HF", "r²SCAN+rVV10": 1.95, "CCSD(T) on a cluster": 2.32, "HSE06-D3(BJ)": 2.15, "rev-vdW-DF2": 1.84, "RPBE": 2.35, "ωB97M-V on a cluster": 2.12}], "agreement": {"margin": 0.03, "all methods but CCSD(T) on a cluster and RPBE and ωB97M-V on a cluster": {"on_each_member's_sign": {"agree": 2, "disagree": 0}, "on_each_pair's_order": {"agree": 1, "disagree": 0}}, "all methods": {"on_each_member's_sign": {"agree": 2, "disagree": 0}, "on_each_pair's_order": {"agree": 0, "disagree": 0, "too_close_to_tell": 1}}, "HSE06-D3(BJ) against r²SCAN+rVV10": {"on_each_member's_sign": {"agree": 2, "disagree": 0}, "on_each_pair's_order": {"agree": 1, "disagree": 0}, "mean_difference": 0.13, "mean_absolute_difference_as_percent_of_the_mean_size": 6.4, "mean_absolute_difference_in_changes_between_members_as_percent_of_their_mean_size": 77.8}, "rev-vdW-DF2 against r²SCAN+rVV10": {"on_each_member's_sign": {"agree": 2, "disagree": 0}, "on_each_pair's_order": {"agree": 1, "disagree": 0}, "mean_difference": -0.11, "mean_absolute_difference_as_percent_of_the_mean_size": 5.4, "mean_absolute_difference_in_changes_between_members_as_percent_of_their_mean_size": 0.0}, "CCSD(T) on a cluster against r²SCAN+rVV10": {"on_each_member's_sign": {"agree": 2, "disagree": 0}, "on_each_pair's_order": {"agree": 0, "disagree": 0, "too_close_to_tell": 1}, "mean_difference": 0.295, "mean_absolute_difference_as_percent_of_the_mean_size": 14.5, "mean_absolute_difference_in_changes_between_members_as_percent_of_their_mean_size": 83.3}, "RPBE against r²SCAN+rVV10": {"on_each_member's_sign": {"agree": 2, "disagree": 0}, "on_each_pair's_order": {"agree": 1, "disagree": 0}, "mean_difference": 0.535, "mean_absolute_difference_as_percent_of_the_mean_size": 26.2, "mean_absolute_difference_in_changes_between_members_as_percent_of_their_mean_size": 150.0}, "ωB97M-V on a cluster against r²SCAN+rVV10": {"on_each_member's_sign": {"agree": 2, "disagree": 0}, "on_each_pair's_order": {"agree": 1, "disagree": 0}, "mean_difference": 0.105, "mean_absolute_difference_as_percent_of_the_mean_size": 5.1, "mean_absolute_difference_in_changes_between_members_as_percent_of_their_mean_size": 72.2}}}, {"quantity": "the saddle's energy from the gas, in eV", "methods_and_checks": ["Plane-wave PAW DFT on slabs in VASP 6.6.1, with no zero-point terms. A learned potential proposed the structures, r²SCAN+rVV10 converged them, and any other method is a single point on those. Where 17 saddles from the same search were set against experiments, mostly for small molecules on silicon and metals, r²SCAN+rVV10's energy from the gas was off by 0.38 eV on average (70% of their mean size), and too low in 16. Against seven measured activation energies of eliminations from silanes, halodisilanes and germanes in the gas, r²SCAN+rVV10 with zero-point terms was off by 0.18 eV on average (8%), and missed our mark on the changes between like reactions (0.28 eV off, or about 100% of their mean size). On those molecules ωB97M-V (7%) and CCSD(T) (5%) met our marks. The highest step of one atom's removal didn't predict the measured activation energies of eight whole etches of Si and SiO₂, and missed our mark. Three of those, all by halogens or their atoms, had a stage for which no path to a stable product was found, and the other five were off by 0.8 eV on average (about 80%). These checks, and any counts of repeated searches, are from calculations in our DFT code, another code. The quickest 26 of 28 steps that were searched afresh in both codes had the same sort of outcome, though in one a search found only a part of the path. Their r²SCAN+rVV10 barriers and other energies differed by a mean 0.018 eV (under 2%), and by at most 0.05 eV but for two reaction energies (0.13 and 0.28 eV), whose searches probably found different products. The other 2 weren't compared. RPBE has no dispersion term, so can put a state that dispersion binds, as it does a large adsorbed molecule, far too high. The methods' agreement is therefore also counted without it. A value “on a cluster” is a hybrid's on the slab, corrected to the named method on a cluster that is cut from it, and so isn't independent of that hybrid's."], "members": [{"member": "HCl", "note": "Its own record lists a doubt.", "r²SCAN+rVV10": 1.98, "CCSD(T) on a cluster": 2.22, "HSE06-D3(BJ)": 2.04, "rev-vdW-DF2": 1.89, "RPBE": 2.8, "ωB97M-V on a cluster": 2.04}, {"member": "HF", "r²SCAN+rVV10": 1.79, "CCSD(T) on a cluster": 2.21, "HSE06-D3(BJ)": 2.01, "rev-vdW-DF2": 1.7, "RPBE": 2.33, "ωB97M-V on a cluster": 2.0}], "agreement": {"margin": 0.03, "all methods but CCSD(T) on a cluster and RPBE and ωB97M-V on a cluster": {"on_each_member's_sign": {"agree": 2, "disagree": 0}, "on_each_pair's_order": {"agree": 0, "disagree": 0, "too_close_to_tell": 1}}, "all methods": {"on_each_member's_sign": {"agree": 2, "disagree": 0}, "on_each_pair's_order": {"agree": 0, "disagree": 0, "too_close_to_tell": 1}}, "HSE06-D3(BJ) against r²SCAN+rVV10": {"on_each_member's_sign": {"agree": 2, "disagree": 0}, "on_each_pair's_order": {"agree": 0, "disagree": 0, "too_close_to_tell": 1}, "mean_difference": 0.14, "mean_absolute_difference_as_percent_of_the_mean_size": 7.4, "mean_absolute_difference_in_changes_between_members_as_percent_of_their_mean_size": 84.2}, "rev-vdW-DF2 against r²SCAN+rVV10": {"on_each_member's_sign": {"agree": 2, "disagree": 0}, "on_each_pair's_order": {"agree": 1, "disagree": 0}, "mean_difference": -0.09, "mean_absolute_difference_as_percent_of_the_mean_size": 4.8, "mean_absolute_difference_in_changes_between_members_as_percent_of_their_mean_size": 0.0}, "CCSD(T) on a cluster against r²SCAN+rVV10": {"on_each_member's_sign": {"agree": 2, "disagree": 0}, "on_each_pair's_order": {"agree": 0, "disagree": 0, "too_close_to_tell": 1}, "mean_difference": 0.33, "mean_absolute_difference_as_percent_of_the_mean_size": 17.5, "mean_absolute_difference_in_changes_between_members_as_percent_of_their_mean_size": 94.7}, "RPBE against r²SCAN+rVV10": {"on_each_member's_sign": {"agree": 2, "disagree": 0}, "on_each_pair's_order": {"agree": 1, "disagree": 0}, "mean_difference": 0.68, "mean_absolute_difference_as_percent_of_the_mean_size": 36.1, "mean_absolute_difference_in_changes_between_members_as_percent_of_their_mean_size": 147.4}, "ωB97M-V on a cluster against r²SCAN+rVV10": {"on_each_member's_sign": {"agree": 2, "disagree": 0}, "on_each_pair's_order": {"agree": 1, "disagree": 0}, "mean_difference": 0.135, "mean_absolute_difference_as_percent_of_the_mean_size": 7.2, "mean_absolute_difference_in_changes_between_members_as_percent_of_their_mean_size": 78.9}}}, {"quantity": "the adsorption energy, in eV", "methods_and_checks": ["Plane-wave PAW DFT on slabs in VASP 6.6.1, with no zero-point terms. A learned potential proposed the structures, r²SCAN+rVV10 converged them, and any other method is a single point on those. Where 17 saddles from the same search were set against experiments, mostly for small molecules on silicon and metals, r²SCAN+rVV10's energy from the gas was off by 0.38 eV on average (70% of their mean size), and too low in 16. Against seven measured activation energies of eliminations from silanes, halodisilanes and germanes in the gas, r²SCAN+rVV10 with zero-point terms was off by 0.18 eV on average (8%), and missed our mark on the changes between like reactions (0.28 eV off, or about 100% of their mean size). On those molecules ωB97M-V (7%) and CCSD(T) (5%) met our marks. The highest step of one atom's removal didn't predict the measured activation energies of eight whole etches of Si and SiO₂, and missed our mark. Three of those, all by halogens or their atoms, had a stage for which no path to a stable product was found, and the other five were off by 0.8 eV on average (about 80%). These checks, and any counts of repeated searches, are from calculations in our DFT code, another code. The quickest 26 of 28 steps that were searched afresh in both codes had the same sort of outcome, though in one a search found only a part of the path. Their r²SCAN+rVV10 barriers and other energies differed by a mean 0.018 eV (under 2%), and by at most 0.05 eV but for two reaction energies (0.13 and 0.28 eV), whose searches probably found different products. The other 2 weren't compared. RPBE has no dispersion term, so can put a state that dispersion binds, as it does a large adsorbed molecule, far too high. The methods' agreement is therefore also counted without it. A value “on a cluster” is a hybrid's on the slab, corrected to the named method on a cluster that is cut from it, and so isn't independent of that hybrid's."], "members": [{"member": "HCl", "note": "Its own record lists a doubt.", "r²SCAN+rVV10": -0.15, "CCSD(T) on a cluster": -0.13, "HSE06-D3(BJ)": -0.15, "rev-vdW-DF2": -0.14, "RPBE": 0.03, "ωB97M-V on a cluster": -0.13}, {"member": "HF", "r²SCAN+rVV10": -0.16, "CCSD(T) on a cluster": -0.11, "HSE06-D3(BJ)": -0.13, "rev-vdW-DF2": -0.13, "RPBE": -0.02, "ωB97M-V on a cluster": -0.12}], "agreement": {"margin": 0.03, "all methods but CCSD(T) on a cluster and RPBE and ωB97M-V on a cluster": {"on_each_member's_sign": {"agree": 2, "disagree": 0}, "on_each_pair's_order": {"agree": 0, "disagree": 0, "too_close_to_tell": 1}}, "all methods": {"on_each_member's_sign": {"agree": 0, "disagree": 0, "too_close_to_tell": 2}, "on_each_pair's_order": {"agree": 0, "disagree": 0, "too_close_to_tell": 1}}, "HSE06-D3(BJ) against r²SCAN+rVV10": {"on_each_member's_sign": {"agree": 2, "disagree": 0}, "on_each_pair's_order": {"agree": 0, "disagree": 0, "too_close_to_tell": 1}, "mean_difference": 0.015, "mean_absolute_difference_as_percent_of_the_mean_size": 9.7, "mean_absolute_difference_in_changes_between_members_as_percent_of_their_mean_size": null}, "rev-vdW-DF2 against r²SCAN+rVV10": {"on_each_member's_sign": {"agree": 2, "disagree": 0}, "on_each_pair's_order": {"agree": 0, "disagree": 0, "too_close_to_tell": 1}, "mean_difference": 0.02, "mean_absolute_difference_as_percent_of_the_mean_size": 12.9, "mean_absolute_difference_in_changes_between_members_as_percent_of_their_mean_size": null}, "CCSD(T) on a cluster against r²SCAN+rVV10": {"on_each_member's_sign": {"agree": 2, "disagree": 0}, "on_each_pair's_order": {"agree": 0, "disagree": 0, "too_close_to_tell": 1}, "mean_difference": 0.035, "mean_absolute_difference_as_percent_of_the_mean_size": 22.6, "mean_absolute_difference_in_changes_between_members_as_percent_of_their_mean_size": null}, "RPBE against r²SCAN+rVV10": {"on_each_member's_sign": {"agree": 0, "disagree": 0, "too_close_to_tell": 2}, "on_each_pair's_order": {"agree": 0, "disagree": 0, "too_close_to_tell": 1}, "mean_difference": 0.16, "mean_absolute_difference_as_percent_of_the_mean_size": 103.2, "mean_absolute_difference_in_changes_between_members_as_percent_of_their_mean_size": null}, "ωB97M-V on a cluster against r²SCAN+rVV10": {"on_each_member's_sign": {"agree": 2, "disagree": 0}, "on_each_pair's_order": {"agree": 0, "disagree": 0, "too_close_to_tell": 1}, "mean_difference": 0.03, "mean_absolute_difference_as_percent_of_the_mean_size": 19.4, "mean_absolute_difference_in_changes_between_members_as_percent_of_their_mean_size": null}}}, {"quantity": "the reaction energy, in eV", "methods_and_checks": ["Plane-wave PAW DFT on slabs in VASP 6.6.1, with no zero-point terms. A learned potential proposed the structures, r²SCAN+rVV10 converged them, and any other method is a single point on those. Where 17 saddles from the same search were set against experiments, mostly for small molecules on silicon and metals, r²SCAN+rVV10's energy from the gas was off by 0.38 eV on average (70% of their mean size), and too low in 16. Against seven measured activation energies of eliminations from silanes, halodisilanes and germanes in the gas, r²SCAN+rVV10 with zero-point terms was off by 0.18 eV on average (8%), and missed our mark on the changes between like reactions (0.28 eV off, or about 100% of their mean size). On those molecules ωB97M-V (7%) and CCSD(T) (5%) met our marks. The highest step of one atom's removal didn't predict the measured activation energies of eight whole etches of Si and SiO₂, and missed our mark. Three of those, all by halogens or their atoms, had a stage for which no path to a stable product was found, and the other five were off by 0.8 eV on average (about 80%). These checks, and any counts of repeated searches, are from calculations in our DFT code, another code. The quickest 26 of 28 steps that were searched afresh in both codes had the same sort of outcome, though in one a search found only a part of the path. Their r²SCAN+rVV10 barriers and other energies differed by a mean 0.018 eV (under 2%), and by at most 0.05 eV but for two reaction energies (0.13 and 0.28 eV), whose searches probably found different products. The other 2 weren't compared. RPBE has no dispersion term, so can put a state that dispersion binds, as it does a large adsorbed molecule, far too high. The methods' agreement is therefore also counted without it. A value “on a cluster” is a hybrid's on the slab, corrected to the named method on a cluster that is cut from it, and so isn't independent of that hybrid's."], "members": [{"member": "HCl", "note": "Its own record lists a doubt.", "r²SCAN+rVV10": -1.3, "CCSD(T) on a cluster": -1.26, "HSE06-D3(BJ)": -1.28, "rev-vdW-DF2": -1.28, "RPBE": -1.31, "ωB97M-V on a cluster": -1.29}, {"member": "HF", "r²SCAN+rVV10": -1.43, "CCSD(T) on a cluster": -1.34, "HSE06-D3(BJ)": -1.26, "rev-vdW-DF2": -1.35, "RPBE": -1.65, "ωB97M-V on a cluster": -1.37}], "agreement": {"margin": 0.03, "all methods but CCSD(T) on a cluster and RPBE and ωB97M-V on a cluster": {"on_each_member's_sign": {"agree": 2, "disagree": 0}, "on_each_pair's_order": {"agree": 0, "disagree": 0, "too_close_to_tell": 1}}, "all methods": {"on_each_member's_sign": {"agree": 2, "disagree": 0}, "on_each_pair's_order": {"agree": 0, "disagree": 0, "too_close_to_tell": 1}}, "HSE06-D3(BJ) against r²SCAN+rVV10": {"on_each_member's_sign": {"agree": 2, "disagree": 0}, "on_each_pair's_order": {"agree": 0, "disagree": 0, "too_close_to_tell": 1}, "mean_difference": 0.095, "mean_absolute_difference_as_percent_of_the_mean_size": 7.0, "mean_absolute_difference_in_changes_between_members_as_percent_of_their_mean_size": 115.4}, "rev-vdW-DF2 against r²SCAN+rVV10": {"on_each_member's_sign": {"agree": 2, "disagree": 0}, "on_each_pair's_order": {"agree": 1, "disagree": 0}, "mean_difference": 0.05, "mean_absolute_difference_as_percent_of_the_mean_size": 3.7, "mean_absolute_difference_in_changes_between_members_as_percent_of_their_mean_size": 46.2}, "CCSD(T) on a cluster against r²SCAN+rVV10": {"on_each_member's_sign": {"agree": 2, "disagree": 0}, "on_each_pair's_order": {"agree": 1, "disagree": 0}, "mean_difference": 0.065, "mean_absolute_difference_as_percent_of_the_mean_size": 4.8, "mean_absolute_difference_in_changes_between_members_as_percent_of_their_mean_size": 38.5}, "RPBE against r²SCAN+rVV10": {"on_each_member's_sign": {"agree": 2, "disagree": 0}, "on_each_pair's_order": {"agree": 1, "disagree": 0}, "mean_difference": -0.115, "mean_absolute_difference_as_percent_of_the_mean_size": 8.4, "mean_absolute_difference_in_changes_between_members_as_percent_of_their_mean_size": 161.5}, "ωB97M-V on a cluster against r²SCAN+rVV10": {"on_each_member's_sign": {"agree": 2, "disagree": 0}, "on_each_pair's_order": {"agree": 1, "disagree": 0}, "mean_difference": 0.035, "mean_absolute_difference_as_percent_of_the_mean_size": 2.6, "mean_absolute_difference_in_changes_between_members_as_percent_of_their_mean_size": 38.5}}}]}